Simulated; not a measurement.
{"formula": "V2CrNi", "space_group": "P4/mmm", "property": "orbital make-up of the electronic states", "method": {"name": "r²SCAN, with Löwdin's projections of the states", "program": "our DFT code", "known_error": "In our tests on 61 crystals, our DFT code and VASP agreed within 0.05 eV on a centre and 1 point on a share nine times in ten, but another choice of orbitals often changes a share by 10 to 60% of itself, and typically moves a centre by 0.1 eV, or by 0.3 for an early metal's d and 0.7 for a metal's p."}, "notes": ["Our DFT code projects the states on free atoms' orbitals, made orthogonal by Löwdin's method, and our own script averages over energy, so counts and shares are approximate.", "A shell's centre is the mean energy of the middle 80% of its filled states, over all its element's atoms, and its marks are the means around their 10% and 90% points. Its count includes its share of the bonds, so a formally empty shell has one too.", "Energies are from the Fermi level, and states are counted down to −12 eV, or −17 for V 3d and Cr 3d. A shell may have gaps between its marks, so its centre is a mean and needn't be a level. Weight in a distant band can pull a mark far out, and the centre too.", "Densities of states are of both spins, and are converged to about 5%, except beside narrow peaks and in dips. Those at the Fermi level are averaged over about 0.1 eV, so beside a steep edge they take in its tail.", "The rest of the states lies in shells that aren't named, such as most elements' outer s, or in no orbital, as between the atoms. Most metals' empty p shells aren't projected on, so their neighbours' counts and shares take in part of that weight.", "The remaining notes are on the crystal's structure and ground state.", "r²SCAN puts the magnetic metals Cr, Fe and Co too low in energy beside many of their compounds, so one that has been made can seem unstable, most of all where that element is among its competing phases.", "r²SCAN can give a metal moments that are too large, or that the real one lacks, and can choose the wrong order."], "structure": {"cell": {"a": 2.95, "c": 5.684}, "sites": [["V", "2g", 0, 0, 0.2464], ["Cr", "1c", 0.5, 0.5, 0], ["Ni", "1d", 0.5, 0.5, 0.5]], "relaxed_in": "r²SCAN", "starting_structure": "a calculated one from the Alexandria database"}, "values": {"filled_shells": {"V 3d": {"electrons_per_atom": 3.9, "centre_eV": -2.01, "lower_mark_eV": -3.9, "upper_mark_eV": -0.4}, "Cr 3d": {"electrons_per_atom": 5.3, "centre_eV": -1.94, "lower_mark_eV": -3.6, "upper_mark_eV": -0.8}, "Ni 3d": {"electrons_per_atom": 8.7, "centre_eV": -2.73, "lower_mark_eV": -4.0, "upper_mark_eV": -1.2}}, "states_at_the_fermi_level_per_eV_per_atom": 0.57, "mean_states_per_eV_per_atom_in_ranges_from_the_fermi_level": {"−1.5 to 0 eV": 1.1, "−0.3 to 0 eV": 0.84, "0 to 0.3 eV": 0.6, "0 to 1.5 eV": 0.97}, "shares_at_the_fermi_level_percent": {"V 3d": 49, "Ni 3d": 21, "Cr 3d": 14, "the rest": 16}, "states_at_the_fermi_level_per_eV_per_atom_of_its_element": {"V 3d": 0.57, "Cr 3d": 0.32, "Ni 3d": 0.48}}, "ground_state": {"method": "r²SCAN", "program": "our DFT code", "energy_above_hull_meV_per_atom": 81, "magnetic_order": "ferrimagnetic"}, "notes_on_the_results": {"notes": ["Within 1.5 eV of the Fermi level the density of states, per eV and atom and averaged over about 0.1 eV, is highest (1.63) at the lower end of that range. Within 1.5 eV of the Fermi level it is lowest (0.54) at +0.05 eV."]}, "run_times": {"this_property": ["Our DFT code, r²SCAN single point with density of states (4 atoms, 864 k-points, 5,808-point k-mesh for the density of states, spin-polarised): 91 s on 4 vCPUs (Intel Xeon)."]}}